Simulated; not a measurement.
{"formula": "Tl2TiBr6", "space_group": "Fm-3m", "property": "relaxed structure and formation energy", "method": {"name": "r²SCAN+rVV10", "program": "our DFT code"}, "notes": ["A learned potential took the relaxation's first steps, and DFT finished it. No distortion of lower symmetry was looked for, except any that an order of spins or orbitals brings, so the crystal may be unstable against one.", "The values with spin–orbit coupling rest on a further run, with no atom moved. All the others leave it out. In our tests on six compounds, our DFT code and VASP differed by 0.01 eV per atom on average in the coupling's effect on the formation energy.", "The hull is built from a list of measured and predicted phases of these elements, in the same method. Most of those were relaxed by a learned potential and then loosely by DFT, which in a few left the potential's cell as it was.", "In our tests the cohesive energies of 22 transition metals missed by 0.4 eV per atom on average, and a compound carries its elements' errors in proportion.", "Without spin–orbit coupling, which lowers free atoms of Tl, Pb, Bi and Po, the cohesive energy is too high.", "The gap of a halide in r²SCAN+rVV10 is typically 25 to 35% too narrow, by our tests."], "structure": {"cell": {"a": 10.218}, "sites": [["Tl", "8c", 0.25, 0.25, 0.25], ["Ti", "4a", 0, 0, 0], ["Br", "24e", 0.2448, 0, 0]], "relaxed_in": "r²SCAN+rVV10", "before_relaxation": {"source": "a calculated one, made by putting other elements into a structure from the Materials Project or the Crystallography Open Database and relaxing it with the learned potential PET-OMat", "space_group": "Fm-3m", "cell": {"a": 10.557}, "sites": [["Tl", "8c", 0.25, 0.25, 0.25], ["Ti", "4a", 0, 0, 0], ["Br", "24e", 0.2391, 0, 0]]}}, "values": {"formation_energy_eV_per_atom": -1.21, "energy_above_hull_meV_per_atom": 0, "cohesive_energy_eV_per_atom": 3.27, "band_gap_eV": 1.61, "gap_is_direct": true, "least_direct_gap_eV": 1.61, "density_g_per_cm3": 5.83, "volume_Å3_per_atom": 29.64, "magnetic_order": "none", "formation_energy_with_spin_orbit_eV_per_atom": -1.165, "band_gap_with_spin_orbit_eV": 1.51, "least_direct_gap_with_spin_orbit_eV": 1.51, "dimensions_of_bonding": 3, "is_polar": false, "nearest_neighbours_Å": {"Ti–Br": 2.5, "Tl–Br": 3.61}, "neighbours": {"Tl": "12 Br at 3.61 Å [TlBr₁₂ cuboctahedron]", "Ti": "6 Br at 2.50 Å [TiBr₆ octahedron]", "Br": "1 Ti at 2.50 Å and 4 Tl at 3.61 Å"}, "lowest_mixture_of_other_formulas": [{"formula": "TiBr4", "space_group": "C2/c", "share_of_atoms": 0.556, "formation_energy_eV_per_atom": -1.336, "structure_is_by_analogy": true}, {"formula": "TlBr", "space_group": "Pm-3m", "share_of_atoms": 0.444, "formation_energy_eV_per_atom": -0.954, "structure_is_from": "the Materials Project"}], "energy_above_that_mixture_meV_per_atom": -44}, "notes_on_the_results": {"notes": ["Through its 12 Br, Tl shares faces with 6 Tl and 4 Ti, and corners with 12 Tl. Through its 6 Br, Ti shares faces with 8 Tl.", "The formation energy is relative to hcp Tl, ω-Ti (lower in r²SCAN+rVV10 than its usual form) and solid Br₂.", "The TiBr₄ in the mixture lies 3 meV per atom below a measured form, which is in space group Pa-3 (COD 1535632).", "Another structure of this formula, one from Alexandria in space group P2_1/c, lies 4 meV per atom below the crystal, which counts as a tie, and has nearly the same volume.", "No moments survive from a start with parallel spins.", "The band gap is direct, at Γ. The valence bands are as high at X, to within 0.01 eV."], "on_the_method": {"known_error": "On compounds with a large volume per atom in our tests, it missed measured formation enthalpies by 0.06 eV per atom and volumes by 1.7% on average. Its competing phases and elements may have used any of our builds. Put on one zero, their energies agreed within 0.13 meV per atom in nine of ten, but about one magnetic run in fifty ended in another state."}}, "run_times": {"relaxation_and_ground_state": ["The learned potential PET-MAD, first guess at the structure, which DFT may not use (9 atoms): 14 s on 4 vCPUs (AMD EPYC).", "Our DFT code, r²SCAN+rVV10 single point, 2 runs (9 atoms): 4 s (3×3×3 k-mesh) and 9 s (4×4×4 k-mesh, spin-polarised) on 4 vCPUs (AMD EPYC).", "Our DFT code, r²SCAN+rVV10 relaxation, 2 runs (9 atoms): 5 s (5×5×5 k-mesh, 2 steps) and 11 s (4×4×4 k-mesh, 6 steps) on 4 vCPUs (AMD EPYC).", "Our DFT code, r²SCAN+rVV10 single point with band energies, 2 runs (9 atoms, 4×4×4 k-mesh): 4 s (bands at 5 k-points) and 7 s (bands at 21 k-points) on 4 vCPUs (AMD EPYC).", "Our DFT code, r²SCAN+rVV10+SOC single point with band energies (9 atoms, 3×3×3 k-mesh, bands at 6 k-points): 8 s on 4 vCPUs (AMD EPYC).", "Together these used 4.1 vCPU-minutes."]}}